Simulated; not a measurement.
{"formula": "HfZrMnRu", "space_group": "P4mm", "property": "electric field gradients and quadrupole couplings", "method": {"name": "r²SCAN", "program": "dft", "known_error": "In our tests on 74 crystals, none a known magnet or with a U, 83 quadrupole couplings lay typically 10% from the measured ones, but small ones can be far off, and in four salts with nearly degenerate d orbitals Fe's Mössbauer splittings were mostly 1.6 to 3 times too large."}, "notes": ["The gradients are for atoms at rest. Vzz is the tensor's principal value of largest size. A coupling is the size of eQVzz/h, for the isotope's tabulated quadrupole moment Q (Stone, IAEA, INDC(NDS)-0833, 2021).", "Spin–orbit coupling is left out, which can move the gradients at and beside Hf. In our tests it moved some heavy elements' by next to nothing, and Bi's in Bi₂Se₃ by over half.", "The gradients are those of the magnetic state, whose order, uneven filling of the orbitals or slight distortion can give a site a gradient or an asymmetry that the structure's symmetry forbids. Where it makes a site's atoms differ, the largest is given. An NQR line leaves out the hyperfine field of that order, which would split it.", "The remaining notes are on the crystal's structure and ground state.", "r²SCAN can give a metal moments that are too large, or that the real one lacks, and can choose the wrong order."], "caution": "Some of these results are doubtful; see the notes after them.", "values": {"sites": {"Hf": {"Vzz_1e21_V_per_m2": -0.32, "asymmetry": 0.0, "isotope": "177Hf", "quadrupole_coupling_size_MHz": 26.0, "highest_NQR_line_MHz": 5.58}, "Zr": {"Vzz_1e21_V_per_m2": -1.1, "asymmetry": 0.0, "isotope": "91Zr", "quadrupole_coupling_size_MHz": 4.69, "highest_NQR_line_MHz": 1.41}, "Mn": {"Vzz_1e21_V_per_m2": 0.03}, "Ru": {"Vzz_1e21_V_per_m2": 1.58, "asymmetry": 0.0, "isotope": "101Ru", "quadrupole_coupling_size_MHz": 17.5, "highest_NQR_line_MHz": 5.26}}}, "structure": {"cell": {"a": 3.222, "c": 6.735}, "sites": [["Hf", "1a", 0, 0, 0], ["Zr", "1a", 0, 0, 0.5151], ["Mn", "1b", 0.5, 0.5, 0.2545], ["Ru", "1b", 0.5, 0.5, 0.7624]], "relaxed_in": "r²SCAN", "starting_structure": "a calculated one from the Alexandria database"}, "ground_state": {"method": "r²SCAN", "program": "dft", "energy_above_hull_meV_per_atom": 112, "magnetic_order": "ferromagnetic"}, "notes_on_the_results": {"notes": ["At Mn, a coarser mesh of k-points changes the gradient by 70%.", "By Löwdin's projections, Mn's d orbitals hold 5.73 electrons, and dxy + dx²−y² − (dxz + dyz)/2 − dz² is −0.08, with z along the axis of Vzz. These counts move charge from anions to cations, so they compare only between sites with like neighbours, and to about 0.03 electron. A positive imbalance makes Vzz more positive, but uneven p orbitals, which aren't counted, often outweigh it.", "At Hf, Zr and Ru, a coarser mesh of k-points may change the gradient by up to a quarter, or by 0.04 × 10²¹ V/m² where it is small.", "At Mn the asymmetry comes out as 0.00, with Vzz along c, and 55Mn's coupling and highest NQR line as 0.276 and 0.083 MHz. Only Vzz is given as a value, and it shows only that the gradient is near zero, since in a metal so small a one may be mostly the k-mesh's noise."]}, "run_times": {"this_property": ["r²SCAN single point with electric field gradients, 2 runs (4 atoms, spin-polarised): 84 s (5,408 k-points) and 3.1 min (14,256 k-points) on 16 vCPUs (AMD EPYC).", "r²SCAN single point (4 atoms, 3,072 k-points, spin-polarised): 3.6 min on 4 vCPUs (AMD EPYC).", "Together these used 87 vCPU-minutes."]}}